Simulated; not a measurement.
{"formula": "Zn2GeSe4", "space_group": "I-42m", "property": "refractive index and optical absorption", "method": {"name": "r²SCAN by independent particles, moved to HSE06's gap, without excitons, local fields, phonons or spin–orbit coupling", "program": "dft", "known_error": "In our tests on 54 crystals with direct gaps over 1.2 eV, it missed the refractive index measured below the gap by 3% on average, while Abbe numbers were about a quarter too high, and absorption near the edge was often only half the measured."}, "notes": ["The onsets share the error of HSE06's gap. In our tests on 150 semiconductors to which it gave 1 to 4 eV, HSE06 missed the measured gap by 0.3 eV on average, and was up to about 1 eV too narrow in ionic ones.", "The remaining notes are on the crystal's structure and ground state.", "The gap in r²SCAN is typically 20 to 30% too narrow, by our tests."], "caution": "Some of these results are doubtful; see the notes after them.", "structure": {"cell": {"a": 5.699, "c": 10.571}, "sites": [["Zn", "4d", 0, 0.5, 0.25], ["Ge", "2a", 0, 0, 0], ["Se", "8i", 0.2484, 0.2484, 0.3833]], "relaxed_in": "r²SCAN", "starting_structure": "a calculated one from the Materials Project"}, "values": {"refractive_index_at_long_wavelengths": 2.57, "electronic_permittivity": 6.61, "refractive_index_at_589_nm": 2.8, "birefringence_at_long_wavelengths": 0.014, "birefringence_at_589_nm": 0.001, "abbe_number": null, "onset_of_direct_absorption_at_1_per_μm_eV": 2.59, "onset_above_band_gap_eV": 0.06, "onset_of_direct_absorption_at_10_per_μm_eV": 3.04, "direct_absorption_at_589_nm_per_μm": 0, "efficiency_of_an_ideal_solar_cell_0.5_μm_thick_by_direct_absorption_percent": 10.7}, "ground_state": {"method": "r²SCAN", "program": "dft", "energy_above_hull_meV_per_atom": 10, "magnetic_order": "none"}, "notes_on_the_results": {"notes": ["Every transition is moved up by 0.53 eV, which makes the least direct gap 2.53 eV, as in HSE06. That is also its band gap.", "The transition across r²SCAN's least direct gap, at Γ, is allowed: its Kane energy 2|p|²/m is 2.80 eV, as a mean over polarisations (0.00 across c and 8.4 along c). Another strong transition lies only 0.07 eV higher, and isn't counted.", "The polarisations' onsets lie close together: their spread, from where one reaches 1 per μm to where all do, is 0.06 eV.", "Up to 10 eV, the mean ε₂, smoothed, has peaks of 5.8 at 3.3 eV and 12 at 5.8 eV.", "The mean index rises by 0.2910 from 656 to 486 nm, for an Abbe number of 6.2, which doesn't count, since the crystal absorbs at or near those wavelengths.", "Sunlight (AM1.5G) offers 5.8 mA/cm² above the band gap of 2.53 eV, of which a film 500 nm thick on a mirror, with no reflection at its front, absorbs 5.2. With only the radiative loss of a perfect absorber with that gap, a film's efficiency would be 10.7%.", "Spin–orbit coupling, which is left out, narrows the least direct gap by 0.13 eV, and may move the onsets by as much."]}, "run_times": {"this_property": ["HSE06 single point with band energies (7 atoms, 75 k-points, bands at 5 k-points): 31 s on 16 vCPUs (AMD EPYC).", "r²SCAN single point with independent-particle optics, 2 runs (7 atoms, 5×5×5 k-mesh): 15 s (1 k-point for the optics, 13 empty bands) and 1.8 min (32 empty bands) on 4 vCPUs (AMD EPYC).", "Together these used 16 vCPU-minutes."]}}